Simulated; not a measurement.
{"material": "amorphous SiO₂/largely crystalline HfO₂ with an oxide layer of 75% Zr and 25% Sn", "family": "dipole layers between amorphous silica and largely crystalline hafnia", "design": {"dopant": "Zr", "codopant": "Sn", "share": 25}, "added_cations_1e14_per_cm2": {"Sn": 1.81, "Zr": 5.44}, "method": "Learned potentials made this structure. NEP89 quenched the two films, and PET-MAD relaxed them, and then, with every mass set to 25 u, melted the middle of the stack at 5000 K, held it at 3200 K for 4.5 ps, cooled it to 1400 K in 9 ps and then to 100 K, and relaxed it. r²SCAN at 500 eV (PAW, Γ point, dipole correction) then relaxed it for up to 12 steps, towards 0.12 eV/Å. Atoms tagged 0 stayed where the potentials put them, and those tagged 2 moved as one body. The undoped stacks' and crystalline oxides' values were calculated beforehand in the DFT code, with the same PAW files. A threshold shift is the vacuum step of a blank, which is the same stack with a layer of HfO₂, less this stack's.", "check_against_measurements": "This method missed its check: for six elements, differences between mean shifts were 0.32 V off, where 0.25 was allowed and predicting no change gives 0.44. That supports a large change's direction, and not its size. The other quantities are unchecked. No measured shift was compared for Sn. No measured shift was compared for Zr.", "limits": "There is no silicon channel, gate metal or fixed charge, and the layer was put at the interface by hand. The potentials have no explicit long-range electrostatics. PET-MAD's energies favour large dipoles more than r²SCAN's do, so it probably exaggerates differences between layers. The slab's free faces can set its gap. The melt's height is fixed by an assumed volume for each oxide, which the added thickness mostly repeats.", "note": "This is one small glass. Its step scatters from glass to glass by 0.6 to 1.2 V, depending on the layer, so only the mean of many is a prediction. A state's shares are as the DFT code divides it among the atoms, and another division would give other shares.", "zero_of_the_shifts": "The blank only adds HfO₂ to HfO₂, which should shift nothing, yet its vacuum step lies 0.26 ± 0.05 V from that of the stack with no layer, for an unknown cause. So the zero of these shifts is unsure by about that much, and those from the blank were mostly more negative than the measured ones. This layer's mean shift is negative from the blank and positive from the stack with no layer, so the calculation doesn't show which way it moves a threshold.", "threshold_shift_of_all_cells_V": {"mean": -0.15, "standard_error": 0.069, "cells": 124, "mean_from_the_stack_with_no_layer": 0.107}, "r2SCAN": {"vacuum_step_hafnia_less_silica_eV": -0.879, "slab_gap_eV": 3.301, "highest_filled_state_shares": {"O": 0.95, "Si": 0.0, "Hf": 0.05, "Zr": 0.0, "Sn": 0.0}, "lowest_empty_state_shares": {"O": 0.51, "Si": 0.03, "Hf": 0.06, "Zr": 0.11, "Sn": 0.3}, "threshold_shift_V": -1.124, "largest_force_left_eV_per_angstrom": 0.078, "dopants": {"Sn": {"effective_coordination_number": 4.92, "oxygen_bond_angstrom": 2.02, "share_of_its_oxygens_on_Si": 0.45, "share_of_its_oxygens_on_Hf": 0.27}, "Zr": {"effective_coordination_number": 5.18, "oxygen_bond_angstrom": 2.081, "share_of_its_oxygens_on_Si": 0.5, "share_of_its_oxygens_on_Hf": 0.43}}, "Si_O_Si_bridges": 38, "oxygens_on_one_Si": 20, "O_O_bonds": 0}, "structure_from_the_learned_potentials": {"cell_angstrom": [10.5, 10.5, 30.0], "elements": "O O Si O Si Si Si O O O O Si O O O O O O O Si O Si O Si O Si Si O O Si O Si O O O O O Si O O Si O Si Si O O Si O O O O Si Si O O O Si O Si O O O O O O O O Si O Si Si O Hf O O Hf O Hf O O Hf O Hf O O O O O Hf Hf O O Hf O O O O Hf O O Hf O O O O O O O Hf Hf O O O O Hf O Hf O Hf Hf O O Hf Hf Hf O O Hf O O Hf O Hf O O O O Hf O Hf O O O O O Zr O O Zr O Zr O O O Zr O Sn Zr O O Sn O O O O Zr O O", "tags": "011100011011011010010101011011011011110001000101111110110001100010011101221111111222212112211211212112111122122121222221122211212222211122112121111111111111111111111111", "positions_angstrom": [[1.367, 3.552, 9.292], [3.741, 5.937, 11.958], [6.682, 5.154, 9.864], [8.018, 2.686, 12.944], [2.68, 0.043, 7.497], [1.785, 3.06, 7.796], [7.221, 2.867, 6.181], [1.732, 6.031, 13.81], [9.99, 7.892, 12.991], [1.906, 1.447, 7.729], [6.727, 0.575, 11.346], [2.71, 0.635, 17.002], [5.672, 4.278, 8.884], [8.025, 7.164, 14.176], [4.089, 0.457, 11.437], [3.459, 10.0, 8.843], [9.191, 1.876, 16.726], [0.466, 3.497, 6.871], [2.461, 7.602, 8.822], [9.602, 3.113, 13.087], [6.526, 1.433, 5.78], [7.232, 8.744, 17.274], [8.234, 2.994, 7.533], [7.715, 9.894, 10.822], [9.153, 5.465, 6.803], [4.888, 7.09, 11.753], [3.954, 2.61, 13.902], [6.089, 9.77, 7.014], [9.228, 10.338, 11.161], [5.447, 0.73, 12.265], [8.081, 5.749, 9.121], [0.24, 10.418, 10.642], [10.349, 3.266, 11.636], [5.876, 3.805, 6.394], [8.467, 4.022, 21.184], [1.406, 10.4, 11.812], [5.975, 6.352, 10.743], [0.896, 2.685, 10.553], [10.291, 7.312, 8.116], [7.688, 7.738, 7.591], [4.943, 3.433, 7.704], [0.276, 1.347, 9.91], [8.811, 6.591, 7.924], [9.366, 3.856, 6.651], [3.839, 0.305, 6.349], [4.048, 8.26, 10.956], [5.399, 0.698, 6.746], [2.279, 2.296, 11.286], [6.369, 4.727, 13.483], [8.215, 9.896, 13.857], [4.023, 0.096, 16.253], [8.456, 8.441, 13.176], [6.734, 3.545, 12.503], [5.242, 8.067, 8.804], [7.012, 4.006, 10.99], [0.684, 7.062, 16.004], [3.756, 8.474, 9.375], [8.5, 3.417, 5.261], [6.584, 8.789, 8.181], [4.467, 2.844, 15.372], [1.979, 1.976, 16.464], [1.533, 9.385, 7.2], [3.312, 3.668, 7.494], [7.314, 9.8, 9.23], [10.416, 9.67, 15.535], [0.505, 9.265, 9.593], [5.182, 1.82, 7.936], [3.15, 5.397, 13.333], [5.379, 2.417, 12.746], [2.645, 0.925, 12.025], [1.046, 8.33, 8.379], [7.954, 10.172, 16.818], [8.476, 9.663, 23.204], [4.978, 0.598, 24.732], [1.801, 4.529, 16.23], [1.477, 0.177, 19.508], [1.3, 9.442, 21.047], [5.082, 5.507, 19.191], [8.546, 1.678, 20.414], [5.295, 9.506, 21.028], [10.146, 2.944, 20.623], [10.223, 5.531, 22.923], [1.472, 4.412, 23.208], [3.226, 0.275, 22.92], [3.224, 5.522, 22.914], [10.002, 9.747, 18.994], [10.226, 0.28, 22.912], [9.563, 4.887, 16.732], [1.24, 5.58, 19.563], [6.726, 6.998, 24.305], [1.474, 0.597, 24.733], [0.388, 7.249, 18.738], [5.031, 0.195, 19.447], [1.471, 3.039, 24.683], [3.17, 8.157, 15.432], [6.625, 9.301, 18.731], [4.971, 3.04, 24.687], [8.231, 5.683, 18.161], [3.224, 2.996, 22.726], [10.002, 4.408, 19.106], [6.769, 2.919, 20.504], [8.473, 5.851, 24.739], [4.473, 3.529, 18.794], [1.469, 4.22, 21.101], [0.007, 1.799, 18.821], [4.838, 1.675, 20.743], [10.224, 8.254, 22.726], [6.725, 8.252, 22.722], [6.817, 8.016, 20.492], [10.226, 7.001, 24.311], [4.975, 5.849, 24.728], [5.054, 6.949, 20.76], [10.226, 3.004, 22.725], [6.96, 4.361, 19.083], [3.226, 6.996, 24.301], [3.225, 8.248, 22.718], [10.226, 1.747, 24.306], [6.727, 0.279, 22.915], [6.726, 1.745, 24.31], [3.259, 2.981, 20.472], [8.54, 7.752, 17.32], [8.476, 0.597, 24.732], [1.475, 9.662, 23.204], [3.225, 1.745, 24.311], [10.081, 8.162, 20.575], [4.965, 4.265, 21.047], [8.474, 8.292, 24.678], [3.19, 7.849, 20.695], [4.974, 8.29, 24.676], [8.477, 3.039, 24.68], [4.974, 4.407, 23.208], [6.726, 5.527, 22.916], [8.475, 4.414, 23.21], [3.282, 9.411, 19.447], [3.117, 6.252, 19.381], [8.415, 9.258, 21.105], [1.477, 8.291, 24.677], [4.976, 9.661, 23.204], [8.573, 6.87, 20.09], [8.619, 0.862, 18.508], [1.477, 5.85, 24.734], [1.632, 10.019, 17.48], [6.72, 3.0, 22.729], [4.087, 5.527, 17.183], [5.465, 10.49, 13.658], [4.721, 9.199, 14.981], [1.666, 1.7, 20.753], [6.481, 6.848, 18.656], [10.212, 6.386, 14.295], [7.61, 8.541, 11.744], [0.023, 8.614, 17.153], [3.284, 1.2, 18.498], [6.648, 1.44, 18.895], [5.339, 7.648, 13.233], [3.463, 3.52, 17.082], [3.092, 3.794, 13.266], [2.632, 6.345, 15.933], [6.29, 6.171, 14.849], [1.318, 6.928, 21.061], [6.138, 8.29, 16.12], [9.172, 0.582, 15.133], [9.684, 4.593, 13.724], [7.035, 5.508, 16.444], [10.175, 1.926, 14.022], [1.978, 3.761, 18.651], [0.235, 3.402, 17.243], [3.059, 1.278, 13.58], [4.121, 5.732, 14.614]]}, "structure_after_r2SCAN": {"cell_angstrom": [10.5, 10.5, 30.0], "elements": "O O Si O Si Si Si O O O O Si O O O O O O O Si O Si O Si O Si Si O O Si O Si O O O O O Si O O Si O Si Si O O Si O O O O Si Si O O O Si O Si O O O O O O O O Si O Si Si O Hf O O Hf O Hf O O Hf O Hf O O O O O Hf Hf O O Hf O O O O Hf O O Hf O O O O O O O Hf Hf O O O O Hf O Hf O Hf Hf O O Hf Hf Hf O O Hf O O Hf O Hf O O O O Hf O Hf O O O O O Zr O O Zr O Zr O O O Zr O Sn Zr O O Sn O O O O Zr O O", "tags": "011100011011011010010101011011011011110001000101111110110001100010011101221111111222212112211211212112111122122121222221122211212222211122112121111111111111111111111111", "positions_angstrom": [[1.367, 3.552, 9.292], [3.688, 5.95, 11.853], [6.683, 5.16, 9.856], [7.957, 2.653, 12.922], [2.68, 0.043, 7.497], [1.785, 3.06, 7.796], [7.221, 2.867, 6.181], [1.633, 5.978, 13.693], [9.929, 7.781, 13.027], [1.906, 1.447, 7.729], [6.738, 0.596, 11.27], [2.852, 0.737, 16.788], [5.672, 4.278, 8.884], [7.914, 7.066, 14.112], [4.064, 0.496, 11.349], [3.459, 10.0, 8.843], [9.276, 1.895, 16.568], [0.466, 3.497, 6.871], [2.461, 7.602, 8.822], [9.552, 3.057, 12.996], [6.526, 1.433, 5.78], [7.292, 8.6, 17.251], [8.234, 2.994, 7.533], [7.722, 9.883, 10.816], [9.153, 5.465, 6.803], [4.863, 7.083, 11.721], [3.966, 2.635, 13.787], [6.089, 9.77, 7.014], [9.228, 10.326, 11.174], [5.437, 0.775, 12.146], [8.081, 5.749, 9.121], [0.233, 10.407, 10.646], [10.253, 3.256, 11.531], [5.876, 3.805, 6.394], [8.627, 4.176, 20.95], [1.409, 10.376, 11.798], [5.958, 6.347, 10.723], [0.849, 2.664, 10.518], [10.291, 7.312, 8.116], [7.688, 7.738, 7.591], [4.943, 3.433, 7.704], [0.265, 1.315, 9.872], [8.811, 6.591, 7.924], [9.366, 3.856, 6.651], [3.839, 0.305, 6.349], [4.048, 8.288, 10.951], [5.399, 0.698, 6.746], [2.212, 2.285, 11.281], [6.312, 4.715, 13.458], [8.155, 9.788, 13.84], [4.156, 0.17, 16.063], [8.404, 8.335, 13.152], [6.714, 3.559, 12.47], [5.242, 8.067, 8.804], [7.042, 4.023, 10.972], [0.815, 7.158, 15.898], [3.756, 8.474, 9.375], [8.5, 3.417, 5.261], [6.584, 8.789, 8.181], [4.557, 2.898, 15.225], [2.08, 2.085, 16.283], [1.533, 9.385, 7.2], [3.312, 3.668, 7.494], [7.314, 9.8, 9.23], [10.561, 9.74, 15.307], [0.505, 9.265, 9.593], [5.182, 1.82, 7.936], [3.05, 5.389, 13.202], [5.345, 2.456, 12.613], [2.628, 0.92, 11.995], [1.046, 8.33, 8.379], [8.105, 10.102, 16.714], [8.627, 9.811, 22.983], [5.129, 0.746, 24.51], [1.944, 4.639, 16.17], [1.601, 0.324, 19.305], [1.459, 9.564, 20.823], [5.279, 5.702, 18.874], [8.653, 1.825, 20.214], [5.383, 9.638, 20.831], [10.265, 3.078, 20.412], [10.374, 5.679, 22.702], [1.622, 4.56, 22.987], [3.377, 0.423, 22.698], [3.375, 5.67, 22.692], [10.162, 9.836, 18.816], [10.377, 0.428, 22.69], [9.757, 4.993, 16.428], [1.429, 5.713, 19.33], [6.876, 7.146, 24.084], [1.624, 0.745, 24.511], [0.427, 7.302, 18.553], [5.173, 0.358, 19.245], [1.622, 3.187, 24.461], [3.255, 8.25, 15.318], [6.856, 9.521, 18.643], [5.121, 3.188, 24.465], [8.499, 5.804, 17.938], [3.374, 3.144, 22.505], [10.154, 4.52, 18.834], [6.894, 3.112, 20.287], [8.623, 5.999, 24.517], [4.654, 3.723, 18.596], [1.594, 4.373, 20.878], [0.122, 1.895, 18.642], [4.979, 1.828, 20.527], [10.375, 8.402, 22.504], [6.875, 8.4, 22.5], [6.991, 8.203, 20.346], [10.376, 7.149, 24.089], [5.126, 5.997, 24.506], [5.23, 7.092, 20.436], [10.377, 3.152, 22.503], [7.105, 4.649, 18.938], [3.376, 7.144, 24.08], [3.376, 8.396, 22.496], [10.377, 1.895, 24.085], [6.877, 0.427, 22.693], [6.876, 1.893, 24.088], [3.407, 3.143, 20.282], [8.727, 7.756, 17.068], [8.627, 0.745, 24.511], [1.626, 9.81, 22.982], [3.376, 1.893, 24.089], [10.239, 8.277, 20.369], [5.109, 4.429, 20.83], [8.625, 8.44, 24.457], [3.363, 8.013, 20.458], [5.125, 8.438, 24.454], [8.628, 3.187, 24.459], [5.125, 4.556, 22.986], [6.876, 5.675, 22.695], [8.626, 4.562, 22.989], [3.43, 9.579, 19.219], [3.263, 6.457, 19.041], [8.586, 9.423, 20.898], [1.628, 8.439, 24.455], [5.127, 9.81, 22.982], [8.669, 7.024, 19.921], [8.674, 0.904, 18.343], [1.628, 5.998, 24.512], [1.765, 10.144, 17.286], [6.871, 3.148, 22.508], [4.373, 5.664, 16.892], [5.502, 10.555, 13.539], [4.855, 9.215, 14.837], [1.844, 1.829, 20.543], [6.694, 7.187, 18.279], [10.158, 6.268, 14.357], [7.598, 8.507, 11.691], [0.137, 8.752, 16.955], [3.467, 1.366, 18.238], [6.763, 1.642, 18.667], [5.327, 7.649, 13.186], [3.602, 3.605, 16.927], [3.06, 3.786, 13.161], [2.719, 6.457, 15.808], [6.213, 6.125, 14.875], [1.512, 7.058, 20.82], [6.213, 8.306, 16.011], [9.157, 0.53, 15.015], [9.656, 4.518, 13.65], [7.193, 5.472, 16.351], [10.152, 1.83, 13.849], [2.146, 3.826, 18.5], [0.368, 3.429, 17.059], [3.077, 1.286, 13.532], [4.048, 5.75, 14.443]]}, "run_times": ["melt and quench of 2 cells with the learned potential PET-MAD, 64 runs (168 atoms): 4,384 to 7,392 s each on 4 vCPUs (AMD EPYC).", "r²SCAN relaxation, 128 runs (168 atoms): 112 to 1,447 s each on 16 vCPUs (AMD EPYC, Intel Xeon).", "HSE06 single point, 4 runs (168 atoms): 461 to 690 s each on 16 vCPUs (AMD EPYC, Intel Xeon)."]}